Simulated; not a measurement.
{"formula": "Sr5Co2N4", "space_group": "P4/ncc", "property": "altermagnetism and spin splitting", "method": {"name": "r²SCAN", "program": "dft", "known_error": "Its classing of a given order agreed with a second analysis for all 137 antiferromagnets in our tests, so it is as sure as the calculated order and structure."}, "notes": ["The remaining notes are on the crystal's structure and ground state.", "r²SCAN can choose the wrong magnetic order, or give one to a crystal that really has none."], "caution": "Some of these results are doubtful; see the notes after them.", "structure": {"origin_choice": 2, "cell": {"a": 8.659, "c": 12.354}, "sites": [["Sr", "4c", 0.25, 0.25, 0.1542], ["Sr", "16g", 0.0765, 0.6324, 0.0987], ["Co", "8f", 0.0908, 0.9092, 0.25], ["N", "16g", 0.0479, 0.6415, 0.8873]], "relaxed_in": "r²SCAN", "starting_structure": "a measured one from the Crystallography Open Database"}, "values": {"is_altermagnet": false, "largest_spin_moment_within_a_sphere_μB": 1.6, "best_other_order_less_best_altermagnet_meV_per_magnetic_atom": -0.1}, "ground_state": {"method": "r²SCAN", "program": "dft", "energy_above_hull_meV_per_atom": 0, "magnetic_order": "antiferromagnetic"}, "notes_on_the_results": {"notes": ["In the calculated order, spins are parallel out to 3.90 Å, and opposed in all of the Co–Co pairs at 4.61 Å and in none at 6.51 Å. The real crystal's pattern can be another.", "It isn't an altermagnet, since an inversion takes one spin's atoms to the other's, which makes the two spins' bands the same at every k-point. Of the orders that were searched, the best altermagnet lies within 1 meV per Co of it, which is too close to rank. That compares the best order of each sort on the structure and k-points of the search's rougher runs, and so leaves out what each gains by relaxing.", "The remaining notes are on the crystal's structure and ground state.", "Without a U, the gap in r²SCAN of a compound with moments on an open d shell can be several times too narrow."]}}